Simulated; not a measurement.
{"formula": "Cs3NiF7", "space_group": "P4/mbm", "property": "band gap's change with temperature", "method": {"name": "the non-adiabatic theory of Allen, Heine and Cardona, with r²SCAN's electrons and harmonic phonons from displaced atoms in a supercell", "program": "VASP 6.6.1, with our DFT code for the Born charges and the electronic permittivity; UPET 0.3.1 for the learned potentials; phonopy 4.13.0 to test the phonons; and our own scripts for the force constants, the longest polar waves and Fröhlich's estimate", "known_error": "In our tests on tetrahedral group IV, III–V and II–VI semiconductors, 12 slopes near 300 K were typically 12% off measurement, mostly too gentle, and 15 zero-point shifts 40% off (most against the values in Miglio et al., arXiv:2011.12765), mostly too large in size, but other crystals may err far more: in LiH the method missed nearly all of the gap's measured fall from 0 to 300 K."}, "notes": ["Each shift, and each change of the cell, is from the static crystal, whose atoms are at rest. A band edge's shift is positive upward in energy. The edges' wave vectors are the ground state's, and a real or warm crystal may order its valleys otherwise. Excitons, spin–orbit coupling and the phonons' anharmonicity are left out.", "The phonons were calculated in one supercell, of 44 atoms and with one wave vector for its electrons, and interpolated to a mesh of 10×10×12, with a correction for longer polar waves.", "A broadening of the levels by 20 meV leaves the polar phonons' part of the slope unsure by about 20%, and usually too steep.", "Fröhlich's binding, αħω, is what the field of the polar phonons alone would give a carrier at its band edge, and is only for comparison. Its mass is the square of the mean of √m over directions and over the edge's bands, a polar phonon's energy from the edge.", "The remaining notes are on the crystal's structure and ground state.", "In a compound of low-spin Fe, Co or Ni without moments, the gap in r²SCAN+U can be too wide as well as too narrow."], "caution": "Some of these results are doubtful; see the notes after them.", "values": {"slope_at_300_K_meV_per_K": null, "zero_point_shift_meV": null, "shift_at_300_K_meV": null, "change_from_0_to_300_K_meV": null, "band_gap_at_300_K_in_r²SCAN+U_eV": null, "by_vibrations_at_a_fixed_lattice": {"slope_at_300_K_meV_per_K": -2.01, "zero_point_shift_meV": -1547, "shift_at_300_K_meV": -2025}, "valence_edge_at_a_fixed_lattice": {"at": "Γ", "slope_at_300_K_meV_per_K": 1.49, "zero_point_shift_meV": 284, "shift_at_300_K_meV": 642}, "conduction_edge_at_a_fixed_lattice": {"at": "Z", "slope_at_300_K_meV_per_K": -0.52, "zero_point_shift_meV": -1263, "shift_at_300_K_meV": -1383}, "frohlich_coupling": {"hole": 16, "electron": null}, "frohlich_binding_meV": {"hole": 343, "electron": null}, "frohlich_mass_m_e": {"hole": 5.4, "electron": null}, "mean_electronic_permittivity": 2.5, "mean_static_permittivity": 7.4, "mean_polar_phonon_meV": 22, "mean_phonon_meV": 29, "rms_displacement_along_one_axis_pm": {"F": {"0 K": 7.4, "300 K": 16.8}, "Ni": {"0 K": 4.3, "300 K": 11.7}, "Cs": {"0 K": 4.9, "300 K": 15.6}}}, "structure": {"cell": {"a": 8.281, "c": 6.197}, "sites": [["Cs", "2a", 0, 0, 0], ["Cs", "4h", 0.1915, 0.6915, 0.5], ["Ni", "2d", 0, 0.5, 0], ["F", "2b", 0, 0, 0.5], ["F", "4g", 0.1519, 0.6519, 0], ["F", "8k", 0.3927, 0.8927, 0.2039]], "relaxed_in": "r²SCAN+U (U = 2.4 eV on Ni)", "starting_structure": "a measured one from the Crystallography Open Database"}, "ground_state": {"method": "r²SCAN+U", "program": "our DFT code", "energy_above_hull_meV_per_atom": 0, "band_gap_eV": 1.29, "magnetic_order": "none"}, "notes_on_the_results": {"notes": ["The zero-point shift is larger than 1.5 eV, far beyond any that we have tested, so it's doubtful.", "By 300 K the gap moves by over half of itself, which is too much for a theory of second order.", "The thermal expansion is left out, since in the learned potential PET-OMAD, which relaxes the structure in place of DFT, some modes change so steeply with strain that the approximation fails by 300 K, as it does near a soft mode or in a very anharmonic crystal.", "Taken at face value it gives a mean linear coefficient of 84.6 × 10⁻⁶/K.", "Without the expansion there are no totals, and the values at a fixed lattice aren't those of a real crystal.", "Halving that mesh moves the shifts at 0 and 300 K by 11 and 1 meV, and the slope by 0.04 meV/K.", "A hole couples so strongly that it may well trap itself, which this theory leaves out.", "The conduction band is flat, or curves towards the gap, in some direction, so its Fröhlich coupling isn't given, and nothing here shows whether an electron would trap itself, which this theory leaves out.", "This calculation leaves out the ground state's Hubbard correction, without which the levels can come in another order, so a state that is shifted may not be the ground state's edge.", "In VASP's runs for the vibrations, the gap between the wave vectors of the ground state's edges is 1.04 eV before any shift.", "The vibrations are calculated without Hubbard's correction, in the cell that was relaxed with it."]}, "run_times": {"this_property": ["Our DFT code, r²SCAN single point (22 atoms, 54 k-points): 29 s on 4 vCPUs (Intel Xeon).", "Our DFT code, r²SCAN DFPT permittivity and Born charges with their ground state (22 atoms, 54 k-points, further k-points of its own for the field's response): 19 s on 16 vCPUs (AMD EPYC).", "The learned potential PET-OMAD, relaxation, and quasi-harmonic phonons in supercells (22-atom unit cell): 5.1 min on 4 vCPUs (AMD EPYC)."]}}